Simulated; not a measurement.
{"material": "Si/Si₀.₇₈₁₂₅Ge₀.₂₁₈₇₅ on Si(001)", "family": "junctions of silicon, germanium and tin", "design": {"substrate": "Si", "face": "001", "first": "Si", "second": "Si0.78125Ge0.21875"}, "junction": "Si/Si₀.₇₈₁₂₅Ge₀.₂₁₈₇₅ on Si(001)", "substrate": "Si", "face": "001", "method": "VASP. Each layer is strained to the substrate's lattice and relaxed in r²SCAN+rVV10. Its band edges are HSE06's, plus the shift that spin–orbit coupling gives the valence edge in r²SCAN. A superlattice of the two, relaxed in r²SCAN, lines them up. An alloy's conduction edge is the centre of its lowest unfolded valley. Its valence edge comes from the centre of its cell's three top levels, split again by the standard three-band formula, with its parents' calculated splitting under this strain and the cell's own strength of spin–orbit coupling.", "check_against_measurements": {"summary": "Against 19 measured junctions on (001), the barrier for holes missed by 0.10 eV on average, which passed narrowly. Most were measured by only one laboratory each, 17 have pure silicon as one side, and only three differ in tin, by up to 10%. The four barriers for electrons all join silicon to alloys with at most 35% germanium, so those in germanium-rich or tin alloys are unchecked, as are junctions of germanium with its tin alloys, the (110) face and the gaps.", "properties": {"barrier for holes": {"bar": "met", "least_change_taken_as_resolved": "0.2 eV"}, "barrier for electrons": {"bar": "missed, with only four measured junctions against the six needed, though those were 0.05 eV off on average", "least_change_taken_as_resolved": "0.2 eV"}}}, "limits": "The atoms are at rest and the interfaces abrupt. Each layer is taken as coherent and uniform, whether or not it could be grown so. This method's gaps are mostly too small, by up to about 0.3 eV in cubic III–V compounds, 0.5 in cubic II–VI ones and 0.9 in ZnO, so it can close a narrow gap that is really open. Against the centre of the top levels in cells of 256 atoms, in r²SCAN without spin–orbit coupling, an alloy's valence edge was mostly within 0.04 eV, but up to 0.12 too low in alloys of very unlike anions, whose highest, partly localised level lay up to 0.18 above it. The small cell also mixes the valleys, so the conduction edge can lie 0.3 eV above the cell's lowest level, and is then uncertain by about 0.1.", "definition": "A barrier is the step in energy that a carrier meets in passing from the first layer into the second, as the mean of the superlattice's two interfaces. For electrons it is the second layer's conduction edge less the first's, and for holes the first layer's valence edge less the second's.", "barriers_eV": {"HSE06": {"electrons": 0.064, "holes": -0.21}, "HSE06 with spin–orbit coupling": {"electrons": 0.064, "holes": -0.231}}, "alignment_as_calculated": "of type II, with electrons in the first layer and holes in the second, whose edges lie 0.89 eV apart, though its smaller barrier is near enough to zero for the method's error to change the type", "first_layer": {"material": "Si", "cell": "four atoms", "unstrained_a_by_Vegards_law_A": 5.432, "mean_strain_in_plane_percent": 0.0, "strain_along_growth_axis_percent": 0.0, "mean_tensile_stress_in_plane_GPa": 0.0, "mean_bond_lengths_A": {"Si–Si": 2.352}, "band_gap_eV": {"HSE06": 1.138, "HSE06 with spin–orbit coupling": 1.123}, "HSE06_valleys_above_conduction_edge_eV": {"Δ": [-0.0, -0.0, 0.0], "X": [0.15, 0.15, 0.15], "L": [1.1, 1.1, 1.1, 1.1], "Γ": [2.18]}, "r2SCAN_splitting_of_top_two_valence_bands_eV": 0.0, "structure_before_relaxing": {"cell_A": [[3.841, 0.0, 0.0], [0.0, 3.841, 0.0], [0.0, 0.0, 5.432]], "symbols": ["Si", "Si", "Si", "Si"], "positions_A": [[0.0, 0.0, 0.679], [1.92, 0.0, 2.037], [1.92, 1.92, 3.395], [0.0, 1.92, 4.753]]}, "structure_after_relaxing": {"cell_A": [[3.841, 0.0, 0.0], [0.0, 3.841, 0.0], [0.0, 0.0, 5.432]], "symbols": ["Si", "Si", "Si", "Si"], "positions_A": [[0.0, 0.0, 0.679], [1.92, 0.0, 2.037], [1.92, 1.92, 3.395], [0.0, 1.92, 4.753]]}}, "second_layer": {"material": "Si0.78125Ge0.21875", "cell": "one special quasirandom structure of 32 atoms", "unstrained_a_by_Vegards_law_A": 5.48, "mean_strain_in_plane_percent": -0.88, "strain_along_growth_axis_percent": 0.46, "mean_tensile_stress_in_plane_GPa": -1.4, "mean_bond_lengths_A": {"Ge–Ge": 2.423, "Si–Ge": 2.381, "Si–Si": 2.348}, "band_gap_eV": {"HSE06": 0.992, "HSE06 with spin–orbit coupling": 0.956}, "HSE06_valleys_above_conduction_edge_eV": {"Δ": [0.0, 0.0, 0.11], "X": [0.1, 0.13, 0.2], "L": [0.89, 0.89, 0.89, 0.9], "Γ": [2.12]}, "splitting_of_top_two_valence_bands_from_its_parents_under_this_strain_eV": 0.049, "small_cells_own_highest_level_above_the_valence_edge_eV": -0.003, "structure_before_relaxing": {"cell_A": [[7.682, 0.0, 0.0], [0.0, 7.682, 0.0], [0.0, 0.0, 11.051]], "symbols": ["Si", "Si", "Si", "Si", "Si", "Si", "Si", "Si", "Si", "Si", "Ge", "Si", "Si", "Si", "Ge", "Si", "Si", "Si", "Si", "Si", "Si", "Si", "Si", "Ge", "Ge", "Si", "Si", "Si", "Ge", "Ge", "Ge", "Si"], "positions_A": [[0.0, 0.0, 0.691], [1.92, 0.0, 2.072], [1.92, 1.92, 3.453], [0.0, 1.92, 4.835], [0.0, 0.0, 6.216], [1.92, 0.0, 7.598], [1.92, 1.92, 8.979], [0.0, 1.92, 10.36], [0.0, 3.841, 0.691], [1.92, 3.841, 2.072], [1.92, 5.762, 3.453], [0.0, 5.762, 4.835], [0.0, 3.841, 6.216], [1.92, 3.841, 7.598], [1.92, 5.762, 8.979], [0.0, 5.762, 10.36], [3.841, 0.0, 0.691], [5.762, 0.0, 2.072], [5.762, 1.92, 3.453], [3.841, 1.92, 4.835], [3.841, 0.0, 6.216], [5.762, 0.0, 7.598], [5.762, 1.92, 8.979], [3.841, 1.92, 10.36], [3.841, 3.841, 0.691], [5.762, 3.841, 2.072], [5.762, 5.762, 3.453], [3.841, 5.762, 4.835], [3.841, 3.841, 6.216], [5.762, 3.841, 7.598], [5.762, 5.762, 8.979], [3.841, 5.762, 10.36]]}, "structure_after_relaxing": {"cell_A": [[7.682, 0.0, 0.0], [0.0, 7.682, 0.0], [0.0, 0.0, 11.011]], "symbols": ["Si", "Si", "Si", "Si", "Si", "Si", "Si", "Si", "Si", "Si", "Ge", "Si", "Si", "Si", "Ge", "Si", "Si", "Si", "Si", "Si", "Si", "Si", "Si", "Ge", "Ge", "Si", "Si", "Si", "Ge", "Ge", "Ge", "Si"], "positions_A": [[0.0, 0.01, 0.698], [1.913, 0.023, 2.05], [1.914, 1.909, 3.435], [0.003, 1.913, 4.807], [-0.003, 0.007, 6.183], [1.913, 0.02, 7.54], [1.888, 1.913, 8.923], [0.0, 1.912, 10.326], [-0.004, 3.83, 0.694], [1.893, 3.816, 2.075], [1.911, 5.771, 3.441], [-0.019, 5.769, 4.837], [0.021, 3.836, 6.164], [1.893, 3.822, 7.564], [1.913, 5.768, 8.947], [0.004, 5.768, 10.373], [3.84, -0.013, 0.718], [5.769, 0.0, 2.07], [5.769, 1.913, 3.441], [3.839, 1.894, 4.781], [3.844, 0.011, 6.187], [5.769, 0.025, 7.545], [5.792, 1.89, 8.945], [3.84, 1.89, 10.298], [3.844, 3.853, 0.714], [5.789, 3.84, 2.095], [5.773, 5.768, 3.447], [3.862, 5.789, 4.812], [3.82, 3.832, 6.168], [5.79, 3.819, 7.572], [5.768, 5.797, 8.971], [3.835, 5.787, 10.349]]}}, "superlattice_before_relaxing": {"cell_A": [[7.682, 0.0, 0.0], [0.0, 7.682, 0.0], [0.0, 0.0, 32.812]], "symbols": ["Si", "Si", "Si", "Si", "Si", "Si", "Si", "Si", "Si", "Si", "Si", "Si", "Si", "Si", "Si", "Si", "Si", "Si", "Si", "Si", "Si", "Si", "Si", "Si", "Si", "Si", "Si", "Si", "Si", "Si", "Si", "Si", "Si", "Si", "Si", "Si", "Si", "Si", "Si", "Si", "Si", "Si", "Si", "Si", "Si", "Si", "Si", "Si", "Si", "Si", "Si", "Si", "Si", "Si", "Si", "Si", "Si", "Si", "Ge", "Si", "Si", "Si", "Ge", "Si", "Si", "Si", "Si", "Si", "Si", "Si", "Si", "Ge", "Ge", "Si", "Si", "Si", "Ge", "Ge", "Ge", "Si", "Si", "Si", "Si", "Si", "Si", "Si", "Ge", "Si", "Si", "Si", "Si", "Si", "Ge", "Si", "Si", "Si"], "positions_A": [[0.0, 0.0, 0.679], [1.92, 0.0, 2.037], [1.92, 1.92, 3.395], [0.0, 1.92, 4.753], [0.0, 0.0, 6.111], [1.92, 0.0, 7.469], [1.92, 1.92, 8.827], [0.0, 1.92, 10.185], [0.0, 0.0, 11.543], [1.92, 0.0, 12.901], [1.92, 1.92, 14.259], [0.0, 1.92, 15.617], [0.0, 3.841, 0.679], [1.92, 3.841, 2.037], [1.92, 5.762, 3.395], [0.0, 5.762, 4.753], [0.0, 3.841, 6.111], [1.92, 3.841, 7.469], [1.92, 5.762, 8.827], [0.0, 5.762, 10.185], [0.0, 3.841, 11.543], [1.92, 3.841, 12.901], [1.92, 5.762, 14.259], [0.0, 5.762, 15.617], [3.841, 0.0, 0.679], [5.762, 0.0, 2.037], [5.762, 1.92, 3.395], [3.841, 1.92, 4.753], [3.841, 0.0, 6.111], [5.762, 0.0, 7.469], [5.762, 1.92, 8.827], [3.841, 1.92, 10.185], [3.841, 0.0, 11.543], [5.762, 0.0, 12.901], [5.762, 1.92, 14.259], [3.841, 1.92, 15.617], [3.841, 3.841, 0.679], [5.762, 3.841, 2.037], [5.762, 5.762, 3.395], [3.841, 5.762, 4.753], [3.841, 3.841, 6.111], [5.762, 3.841, 7.469], [5.762, 5.762, 8.827], [3.841, 5.762, 10.185], [3.841, 3.841, 11.543], [5.762, 3.841, 12.901], [5.762, 5.762, 14.259], [3.841, 5.762, 15.617], [0.0, 0.01, 16.994], [1.913, 0.023, 18.346], [1.914, 1.909, 19.731], [0.003, 1.913, 21.103], [7.679, 0.007, 22.479], [1.913, 0.02, 23.836], [1.888, 1.913, 25.219], [0.0, 1.912, 26.622], [7.678, 3.83, 16.99], [1.893, 3.816, 18.371], [1.911, 5.771, 19.737], [7.663, 5.769, 21.133], [0.021, 3.836, 22.46], [1.893, 3.822, 23.86], [1.913, 5.768, 25.243], [0.004, 5.768, 26.669], [3.84, 7.669, 17.014], [5.769, 0.0, 18.366], [5.769, 1.913, 19.737], [3.839, 1.894, 21.077], [3.844, 0.011, 22.483], [5.769, 0.025, 23.841], [5.792, 1.89, 25.241], [3.84, 1.89, 26.594], [3.844, 3.853, 17.01], [5.789, 3.84, 18.391], [5.773, 5.768, 19.743], [3.862, 5.789, 21.108], [3.82, 3.832, 22.464], [5.79, 3.819, 23.868], [5.768, 5.797, 25.267], [3.835, 5.787, 26.645], [0.0, 0.01, 28.005], [1.913, 0.023, 29.356], [1.914, 1.909, 30.742], [0.003, 1.913, 32.114], [7.678, 3.83, 28.001], [1.893, 3.816, 29.381], [1.911, 5.771, 30.747], [7.663, 5.769, 32.143], [3.84, 7.669, 28.024], [5.769, 0.0, 29.376], [5.769, 1.913, 30.747], [3.839, 1.894, 32.088], [3.844, 3.853, 28.021], [5.789, 3.84, 29.402], [5.773, 5.768, 30.753], [3.862, 5.789, 32.119]]}, "superlattice_after_relaxing": {"cell_A": [[7.682, 0.0, 0.0], [0.0, 7.682, 0.0], [0.0, 0.0, 32.812]], "symbols": ["Si", "Si", "Si", "Si", "Si", "Si", "Si", "Si", "Si", "Si", "Si", "Si", "Si", "Si", "Si", "Si", "Si", "Si", "Si", "Si", "Si", "Si", "Si", "Si", "Si", "Si", "Si", "Si", "Si", "Si", "Si", "Si", "Si", "Si", "Si", "Si", "Si", "Si", "Si", "Si", "Si", "Si", "Si", "Si", "Si", "Si", "Si", "Si", "Si", "Si", "Si", "Si", "Si", "Si", "Si", "Si", "Si", "Si", "Ge", "Si", "Si", "Si", "Ge", "Si", "Si", "Si", "Si", "Si", "Si", "Si", "Si", "Ge", "Ge", "Si", "Si", "Si", "Ge", "Ge", "Ge", "Si", "Si", "Si", "Si", "Si", "Si", "Si", "Ge", "Si", "Si", "Si", "Si", "Si", "Ge", "Si", "Si", "Si"], "positions_A": [[-0.005, 0.004, 0.681], [1.923, 0.0, 2.028], [1.922, 1.921, 3.388], [0.002, 1.92, 4.75], [0.001, -0.0, 6.109], [1.92, -0.0, 7.469], [1.921, 1.921, 8.827], [0.0, 1.922, 10.186], [0.001, -0.001, 11.541], [1.917, 0.0, 12.904], [1.918, 1.918, 14.268], [-0.006, 1.923, 15.625], [-0.005, 3.836, 0.674], [1.923, 3.84, 2.024], [1.922, 5.76, 3.387], [0.0, 5.762, 4.747], [0.001, 3.842, 6.108], [1.92, 3.842, 7.468], [1.921, 5.761, 8.827], [0.0, 5.76, 10.185], [0.001, 3.842, 11.547], [1.92, 3.841, 12.909], [1.917, 5.764, 14.267], [-0.001, 5.76, 15.632], [3.845, 0.003, 0.667], [5.758, 0.005, 2.037], [5.76, 1.921, 3.398], [3.839, 1.921, 4.752], [3.84, -0.001, 6.109], [5.761, 0.0, 7.468], [5.761, 1.921, 8.827], [3.841, 1.921, 10.187], [3.84, -0.0, 11.547], [5.765, -0.001, 12.9], [5.764, 1.918, 14.257], [3.848, 1.899, 15.609], [3.846, 3.838, 0.668], [5.759, 3.835, 2.033], [5.76, 5.76, 3.388], [3.841, 5.761, 4.749], [3.84, 3.842, 6.11], [5.762, 3.841, 7.468], [5.761, 5.761, 8.827], [3.84, 5.761, 10.187], [3.84, 3.842, 11.547], [5.761, 3.843, 12.905], [5.765, 5.765, 14.265], [3.842, 5.785, 15.615], [-0.006, 0.004, 16.982], [1.916, 0.022, 18.325], [1.914, 1.906, 19.72], [0.004, 1.913, 21.096], [7.68, 0.007, 22.475], [1.912, 0.02, 23.834], [1.887, 1.912, 25.219], [0.001, 1.91, 26.626], [7.677, 3.838, 16.995], [1.896, 3.819, 18.366], [1.914, 5.775, 19.729], [7.663, 5.77, 21.126], [0.022, 3.836, 22.455], [1.892, 3.821, 23.859], [1.912, 5.769, 25.245], [0.005, 5.77, 26.675], [3.848, 7.685, 16.99], [5.767, -0.001, 18.358], [5.769, 1.912, 19.73], [3.838, 1.892, 21.071], [3.844, 0.012, 22.482], [5.77, 0.025, 23.839], [5.794, 1.888, 25.243], [3.839, 1.888, 26.596], [3.846, 3.839, 16.996], [5.786, 3.842, 18.389], [5.77, 5.77, 19.74], [3.861, 5.791, 21.106], [3.819, 3.831, 22.46], [5.792, 3.818, 23.867], [5.769, 5.798, 25.269], [3.835, 5.789, 26.649], [0.002, 0.011, 28.016], [1.915, 0.025, 29.375], [1.916, 1.917, 30.76], [-0.002, 1.915, 32.123], [7.678, 3.829, 28.004], [1.892, 3.814, 29.385], [1.912, 5.762, 30.758], [7.657, 5.765, 32.148], [3.838, 7.67, 28.032], [5.767, 0.001, 29.385], [5.765, 1.916, 30.757], [3.843, 1.92, 32.113], [3.844, 3.852, 28.024], [5.79, 3.838, 29.405], [5.771, 5.764, 30.756], [3.866, 5.761, 32.13]]}, "run_times": ["r²SCAN+rVV10 relaxation of a strained layer in VASP, 2 runs (4 to 32 atoms): 43 to 1,111 s each on 16 vCPUs (AMD EPYC).", "r²SCAN and HSE06 levels of a strained layer in VASP, 2 runs (4 to 32 atoms): 32 to 829 s each on 16 vCPUs (AMD EPYC, Intel Xeon).", "r²SCAN levels of a strained layer, without and with spin–orbit coupling, in VASP, 2 runs (4 to 32 atoms): 29 to 353 s each on 16 vCPUs (Intel Xeon).", "r²SCAN relaxation of the superlattice in VASP (96 atoms): 211 s on 60 vCPUs (Intel Xeon)."]}